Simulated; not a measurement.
{"material": "amorphous SiO₂/largely crystalline HfO₂ with an oxide layer of 75% Zr and 25% Mg", "family": "dipole layers between amorphous silica and largely crystalline hafnia", "design": {"dopant": "Mg", "codopant": "Zr", "share": 75}, "added_cations_1e14_per_cm2": {"Mg": 1.81, "Zr": 5.44}, "method": "Learned potentials made this structure. NEP89 quenched the two films, and PET-MAD relaxed them, and then, with every mass set to 25 u, melted the middle of the stack at 5000 K, held it at 3200 K for 4.5 ps, cooled it to 1400 K in 9 ps and then to 100 K, and relaxed it. r²SCAN at 500 eV (PAW, Γ point, dipole correction) then relaxed it for up to 12 steps, towards 0.12 eV/Å. Atoms tagged 0 stayed where the potentials put them, and those tagged 2 moved as one body. The undoped stacks' and crystalline oxides' values were calculated beforehand in the DFT code, with the same PAW files. A threshold shift is the vacuum step of a blank, which is the same stack with a layer of HfO₂, less this stack's.", "check_against_measurements": "This method missed its check: for six elements, differences between mean shifts were 0.32 V off, where 0.25 was allowed and predicting no change gives 0.44. That supports a large change's direction, and not its size. The other quantities are unchecked. No measured shift was compared for Zr.", "limits": "There is no silicon channel, gate metal or fixed charge, and the layer was put at the interface by hand. The potentials have no explicit long-range electrostatics. PET-MAD's energies favour large dipoles more than r²SCAN's do, so it probably exaggerates differences between layers. The slab's free faces can set its gap. The melt's height is fixed by an assumed volume for each oxide, which the added thickness mostly repeats.", "note": "This is one small glass. Its step scatters from glass to glass by 0.6 to 1.2 V, depending on the layer, so only the mean of many is a prediction. A state's shares are as the DFT code divides it among the atoms, and another division would give other shares.", "zero_of_the_shifts": "The blank only adds HfO₂ to HfO₂, which should shift nothing, yet its vacuum step lies 0.26 ± 0.05 V from that of the stack with no layer, for an unknown cause. So the zero of these shifts is unsure by about that much, and those from the blank were mostly more negative than the measured ones. This layer's mean shift is negative from the blank and positive from the stack with no layer, so the calculation doesn't show which way it moves a threshold.", "threshold_shift_of_all_cells_V": {"mean": -0.092, "standard_error": 0.061, "cells": 128, "mean_from_the_stack_with_no_layer": 0.173}, "r2SCAN": {"vacuum_step_hafnia_less_silica_eV": -1.495, "slab_gap_eV": 4.372, "highest_filled_state_shares": {"Si": 0.02, "O": 0.95, "Hf": 0.0, "Zr": 0.03, "Mg": 0.0}, "lowest_empty_state_shares": {"Si": 0.01, "O": 0.41, "Hf": 0.48, "Zr": 0.1, "Mg": 0.0}, "threshold_shift_V": 0.076, "largest_force_left_eV_per_angstrom": 0.772, "dopants": {"Mg": {"effective_coordination_number": 4.64, "oxygen_bond_angstrom": 2.067, "share_of_its_oxygens_on_Si": 0.11, "share_of_its_oxygens_on_Hf": 0.67}, "Zr": {"effective_coordination_number": 4.88, "oxygen_bond_angstrom": 2.053, "share_of_its_oxygens_on_Si": 0.54, "share_of_its_oxygens_on_Hf": 0.42}}, "Si_O_Si_bridges": 41, "oxygens_on_one_Si": 14, "O_O_bonds": 0}, "structure_from_the_learned_potentials": {"cell_angstrom": [10.5, 10.5, 29.0], "elements": "Si O O Si Si Si Si O O Si Si O Si O O O O O O Si O O Si O O O O Si O Si O Si O O O O O O Si O O O Si O Si O Si Si O Si O Si Si O O Si O O O O O O O Si O Si O O O O O O O O O Hf Hf Hf O O O Hf O Hf O Hf O Hf Hf Hf O O O Hf O O Hf Hf O O Hf Hf O O O Hf O O Hf O O Hf O O O O O Hf Hf O O Hf O O Hf O O Hf Hf O O O O O O O O O O O Hf O O O O Zr Zr O O Zr Zr Mg O Zr O O O O Mg O O O O O Zr O", "tags": "0001100000110101011101100110010111110111010011111000110111100100101010101212122222122221221121121121212111221112112121221122122221112112112111221111111111111111111111", "positions_angstrom": [[0.76, 0.581, 5.965], [4.452, 4.374, 8.131], [8.65, 3.185, 6.854], [3.422, 3.656, 12.186], [9.428, 3.636, 10.502], [4.683, 7.5, 6.664], [5.706, 1.906, 6.057], [0.191, 9.733, 6.671], [2.17, 0.05, 5.312], [8.631, 1.666, 6.265], [6.311, 7.208, 10.657], [4.794, 6.903, 10.237], [9.533, 9.768, 7.814], [2.164, 4.167, 13.118], [4.379, 6.017, 6.051], [9.092, 2.026, 10.392], [1.183, 1.844, 6.89], [1.012, 1.565, 10.277], [7.727, 5.083, 13.822], [6.064, 1.276, 14.039], [5.341, 3.475, 5.793], [5.352, 10.323, 9.86], [8.11, 5.654, 12.347], [3.704, 10.429, 7.567], [3.813, 7.754, 8.02], [2.491, 10.295, 10.997], [0.222, 3.926, 11.452], [9.352, 4.511, 7.458], [2.787, 3.875, 6.154], [0.643, 3.57, 12.979], [4.206, 8.718, 5.674], [3.231, 9.94, 16.085], [10.079, 10.098, 9.293], [6.662, 6.28, 11.915], [4.566, 8.986, 15.998], [5.8, 0.492, 12.582], [7.197, 1.58, 5.514], [6.586, 8.711, 11.28], [3.183, 4.395, 9.164], [8.266, 4.415, 11.308], [8.646, 0.603, 7.507], [3.544, 4.268, 10.703], [1.56, 3.396, 7.101], [2.054, 3.38, 8.647], [3.403, 7.132, 9.439], [3.137, 2.085, 11.93], [2.608, 8.887, 11.715], [2.569, 1.325, 10.617], [2.446, 7.894, 10.453], [7.62, 7.162, 7.813], [9.89, 1.242, 5.272], [4.726, 0.668, 8.597], [5.441, 9.854, 11.454], [4.211, 8.99, 12.176], [8.622, 8.436, 7.81], [10.118, 0.734, 10.47], [7.234, 6.909, 9.364], [3.665, 1.598, 9.454], [4.785, 4.025, 12.907], [9.582, 4.357, 9.054], [0.354, 4.46, 6.822], [9.808, 10.292, 11.776], [4.675, 0.869, 5.337], [4.265, 4.461, 6.506], [6.619, 0.136, 15.072], [3.661, 10.243, 5.942], [2.532, 5.854, 9.019], [8.454, 5.859, 7.229], [10.137, 4.033, 14.165], [5.608, 1.663, 7.674], [4.832, 2.043, 14.807], [6.298, 7.531, 6.926], [2.456, 5.083, 19.99], [6.661, 1.526, 23.726], [5.058, 10.212, 18.547], [5.223, 1.525, 22.2], [6.286, 1.454, 18.584], [10.478, 5.02, 22.196], [6.335, 10.274, 21.914], [9.106, 5.019, 23.664], [3.809, 6.78, 21.721], [10.473, 1.524, 22.197], [7.749, 8.374, 19.394], [5.22, 8.526, 22.206], [3.807, 10.278, 21.718], [7.808, 10.273, 23.298], [9.067, 3.265, 21.713], [3.802, 6.718, 19.566], [7.811, 6.773, 23.299], [7.812, 3.27, 23.296], [2.593, 8.44, 19.618], [8.07, 8.789, 14.048], [3.85, 8.53, 23.678], [1.09, 5.096, 18.54], [10.231, 5.029, 20.118], [9.061, 6.775, 21.714], [3.355, 10.401, 19.642], [8.922, 10.211, 19.453], [1.409, 8.525, 23.725], [10.32, 6.717, 18.122], [2.558, 6.775, 23.303], [8.577, 10.0, 15.948], [6.344, 3.273, 21.905], [2.4, 3.526, 17.968], [6.93, 4.342, 16.029], [8.819, 3.265, 19.514], [1.095, 3.272, 21.905], [6.667, 5.021, 23.726], [1.124, 1.822, 18.254], [9.826, 9.648, 17.599], [2.115, 8.859, 16.558], [2.56, 3.273, 23.3], [4.919, 3.003, 17.898], [5.153, 6.767, 17.902], [1.087, 6.775, 21.912], [5.114, 8.251, 20.087], [1.085, 10.276, 21.912], [8.96, 6.742, 19.641], [2.556, 10.276, 23.302], [9.102, 8.525, 23.669], [7.816, 5.19, 19.214], [6.118, 8.57, 18.236], [3.851, 1.525, 23.675], [3.816, 3.271, 21.717], [3.732, 3.399, 19.631], [6.336, 6.776, 21.915], [1.414, 5.022, 23.726], [10.472, 8.526, 22.198], [5.227, 5.022, 22.202], [1.455, 2.095, 16.161], [7.683, 1.385, 20.006], [10.236, 8.584, 20.044], [9.058, 10.276, 21.712], [5.03, 4.978, 19.996], [10.311, 3.47, 18.096], [6.662, 8.524, 23.728], [2.439, 1.784, 19.812], [2.425, 6.534, 17.834], [1.409, 1.528, 23.727], [10.154, 1.486, 19.754], [1.073, 8.446, 18.201], [7.495, 10.468, 17.831], [3.855, 5.024, 23.67], [9.101, 1.52, 23.671], [9.237, 1.43, 15.584], [0.822, 0.856, 14.713], [6.206, 8.492, 14.752], [2.685, 0.085, 14.699], [4.928, 1.653, 20.123], [9.86, 8.673, 12.926], [8.455, 3.358, 15.076], [6.346, 4.652, 17.957], [4.02, 4.653, 15.788], [5.671, 4.815, 14.47], [1.527, 10.389, 18.643], [9.244, 6.819, 12.34], [1.427, 8.56, 12.746], [7.208, 8.299, 16.433], [3.867, 6.668, 16.338], [0.664, 1.945, 13.127], [10.279, 9.603, 14.782], [3.434, 0.743, 17.085], [7.555, 2.917, 18.018], [7.195, 2.431, 13.873], [3.574, 2.722, 16.253], [5.22, 6.747, 14.697]]}, "structure_after_r2SCAN": {"cell_angstrom": [10.5, 10.5, 29.0], "elements": "Si O O Si Si Si Si O O Si Si O Si O O O O O O Si O O Si O O O O Si O Si O Si O O O O O O Si O O O Si O Si O Si Si O Si O Si Si O O Si O O O O O O O Si O Si O O O O O O O O O Hf Hf Hf O O O Hf O Hf O Hf O Hf Hf Hf O O O Hf O O Hf Hf O O Hf Hf O O O Hf O O Hf O O Hf O O O O O Hf Hf O O Hf O O Hf O O Hf Hf O O O O O O O O O O O Hf O O O O Zr Zr O O Zr Zr Mg O Zr O O O O Mg O O O O O Zr O", "tags": "0001100000110101011101100110010111110111010011111000110111100100101010101212122222122221221121121121212111221112112121221122122221112112112111221111111111111111111111", "positions_angstrom": [[0.76, 0.581, 5.965], [4.452, 4.374, 8.131], [8.65, 3.185, 6.854], [3.558, 3.642, 12.191], [9.431, 3.599, 10.492], [4.683, 7.5, 6.664], [5.706, 1.906, 6.057], [0.191, 9.733, 6.671], [2.17, 0.05, 5.312], [8.631, 1.666, 6.265], [6.349, 7.156, 10.624], [4.8, 6.898, 10.294], [9.533, 9.768, 7.814], [2.251, 4.171, 13.046], [4.379, 6.017, 6.051], [9.214, 1.971, 10.405], [1.183, 1.844, 6.89], [1.135, 1.453, 10.208], [8.024, 5.131, 13.682], [6.615, 0.999, 13.841], [5.341, 3.475, 5.793], [5.567, 10.276, 9.687], [8.214, 5.577, 12.159], [3.704, 10.429, 7.567], [3.813, 7.754, 8.02], [2.291, 10.389, 11.655], [0.128, 4.005, 11.533], [9.352, 4.511, 7.458], [2.787, 3.875, 6.154], [0.722, 3.541, 12.989], [4.206, 8.718, 5.674], [3.626, 9.5, 15.613], [10.091, 10.062, 9.29], [6.736, 6.292, 11.92], [5.067, 9.03, 15.137], [6.26, 0.488, 12.303], [7.197, 1.58, 5.514], [6.763, 8.645, 11.18], [3.186, 4.408, 9.185], [8.135, 4.289, 11.171], [8.646, 0.603, 7.507], [3.663, 4.176, 10.676], [1.56, 3.396, 7.101], [2.054, 3.38, 8.647], [3.446, 7.196, 9.451], [3.272, 2.066, 12.026], [2.803, 8.876, 11.722], [2.599, 1.232, 10.82], [2.655, 8.38, 10.174], [7.62, 7.162, 7.813], [9.89, 1.242, 5.272], [4.726, 0.668, 8.597], [5.7, 9.868, 11.275], [4.428, 9.087, 11.993], [8.622, 8.436, 7.81], [10.226, 0.676, 10.48], [7.217, 6.805, 9.326], [3.686, 1.378, 9.628], [4.962, 3.898, 12.88], [9.582, 4.357, 9.054], [0.354, 4.46, 6.822], [10.045, 10.188, 11.784], [4.675, 0.869, 5.337], [4.265, 4.461, 6.506], [7.285, -0.218, 14.675], [3.661, 10.243, 5.942], [2.535, 5.894, 9.218], [8.454, 5.859, 7.229], [10.371, 3.82, 14.353], [5.608, 1.663, 7.674], [5.288, 1.546, 14.58], [6.298, 7.531, 6.926], [2.98, 4.421, 19.581], [7.218, 0.864, 23.287], [5.525, 9.62, 17.941], [5.779, 0.862, 21.762], [6.796, 0.843, 18.1], [11.035, 4.358, 21.757], [6.892, 9.611, 21.475], [9.662, 4.357, 23.226], [4.366, 6.118, 21.282], [11.03, 0.862, 21.759], [8.265, 7.678, 19.006], [5.777, 7.864, 21.767], [4.364, 9.616, 21.279], [8.365, 9.611, 22.86], [9.624, 2.602, 21.274], [4.261, 6.103, 19.172], [8.368, 6.11, 22.86], [8.368, 2.607, 22.858], [3.068, 7.783, 19.251], [8.525, 8.309, 13.765], [4.406, 7.868, 23.239], [1.579, 4.419, 18.137], [10.751, 4.341, 19.688], [9.618, 6.112, 21.275], [3.897, 9.72, 19.192], [9.501, 9.554, 19.026], [1.966, 7.863, 23.287], [10.793, 6.037, 17.698], [3.115, 6.112, 22.864], [9.028, 9.42, 15.569], [6.901, 2.611, 21.466], [2.892, 2.867, 17.617], [7.36, 4.107, 15.945], [9.35, 2.588, 19.049], [1.651, 2.61, 21.466], [7.223, 4.358, 23.287], [1.694, 1.111, 17.746], [10.34, 8.931, 17.202], [2.952, 8.148, 16.222], [3.117, 2.61, 22.861], [5.455, 2.41, 17.524], [5.575, 6.243, 17.533], [1.644, 6.112, 21.474], [5.564, 7.744, 19.674], [1.642, 9.613, 21.473], [9.465, 6.058, 19.212], [3.113, 9.613, 22.863], [9.658, 7.862, 23.23], [8.323, 4.454, 18.848], [6.652, 7.978, 17.874], [4.408, 0.863, 23.236], [4.373, 2.609, 21.278], [4.236, 2.716, 19.223], [6.893, 6.113, 21.476], [1.971, 4.36, 23.287], [11.029, 7.863, 21.759], [5.784, 4.36, 21.763], [1.913, 1.71, 15.646], [8.184, 0.874, 19.538], [10.767, 7.889, 19.609], [9.614, 9.613, 21.273], [5.551, 4.35, 19.553], [10.809, 2.814, 17.61], [7.218, 7.861, 23.29], [2.964, 1.092, 19.374], [2.847, 5.918, 17.504], [1.965, 0.866, 23.288], [10.688, 0.816, 19.274], [1.59, 7.773, 17.781], [8.034, 9.808, 17.52], [4.411, 4.361, 23.232], [9.658, 0.857, 23.232], [9.771, 0.889, 15.407], [1.084, 0.542, 14.224], [6.562, 8.062, 14.272], [2.834, -0.424, 14.348], [5.47, 0.957, 19.678], [10.2, 8.334, 12.595], [8.885, 2.852, 15.392], [6.643, 4.22, 17.76], [4.442, 4.208, 15.618], [6.178, 4.529, 14.322], [2.011, 9.684, 18.259], [9.406, 6.628, 11.849], [1.752, 8.006, 12.554], [7.508, 7.834, 16.01], [4.136, 6.216, 16.002], [0.74, 1.934, 12.873], [10.714, 9.178, 14.439], [3.65, 0.245, 16.729], [8.201, 2.188, 17.354], [7.638, 2.272, 13.908], [3.972, 2.297, 15.848], [5.485, 6.404, 14.529]]}, "run_times": ["melt and quench of 2 cells with the learned potential PET-MAD, 64 runs (166 atoms): 2,265 to 5,915 s each on 4 vCPUs (AMD EPYC, Intel Xeon).", "r²SCAN relaxation, 128 runs (166 atoms): 116 to 1,186 s each on 16 vCPUs (AMD EPYC, Intel Xeon).", "HSE06 single point, 4 runs (166 atoms): 663 to 795 s each on 16 vCPUs (AMD EPYC, Intel Xeon)."]}